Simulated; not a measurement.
{"formula": "Cu3SiO4", "space_group": "I-42m", "property": "surface energy and work function", "of": {"face": "(1 1 1)", "terminations": ["O, with O at 1.48 Å beneath it as cut", "O, with 2 Cu at 0.21 Å, 2 O at 0.64 Å, CuSi at 0.95 Å and O at 1.48 Å beneath it as cut"]}, "method": {"name": "r²SCAN on a slab", "program": "dft", "known_error": "In our r²SCAN tests on four faces of Fe and Ni, work functions were 0.25 to 1.0 eV too low, and Fe's mean surface energy matched measurement; other magnets' are untested."}, "notes": ["The slab was started in the crystal's magnetic order, and no other was tried at the face.", "The surface stress is rough: in our test on one face of a metal, it went from 0.8 to 1.9 N/m with the mesh and the thickness.", "The moments are sizes, for each element's outermost atoms, however deep those lie. Each is within a sphere whose radius is about 0.4 of its atom's shortest bond, so a change in that bond at the face changes the value by that alone.", "The cut isn't flat, but goes round some atoms.", "The cut breaks 20.2 Cu–O (2.03 to 2.04 Å) bonds per nm², for the two new faces together.", "The slab's two sides differ, so its energy and stress are their means, and any pair of numbers is in the order of the terminations.", "The slab is bare and stoichiometric. A learned potential (PET-OMat) chose its cut and starting positions, from which r²SCAN relaxed it, with its middle held. A reconstruction may have been missed, and no other thickness was tried.", "The remaining notes are on the crystal's structure and ground state.", "r²SCAN binds monovalent Cu in oxides too weakly against divalent Cu and the metal, by about 0.1 eV for each Cu atom in our test against measurement. So it makes Cu₂O unstable against CuO and Cu, though the real one is stable.", "Without a U, r²SCAN can turn an insulating oxide or halide with moments into a metal.", "r²SCAN can give a metal moments that are too large, or that the real one lacks, and can choose the wrong order."], "caution": "Some of these results are doubtful; see the notes after them.", "structure": {"cell": {"a": 4.44, "c": 8.912}, "sites": [["Cu", "2a", 0, 0, 0], ["Cu", "4d", 0, 0.5, 0.25], ["Si", "2b", 0, 0, 0.5], ["O", "8i", 0.2137, 0.2137, 0.3947]], "relaxed_in": "r²SCAN", "starting_structure": "a calculated one from the Open Quantum Materials Database", "slab": {"atoms": 56, "thickness_A": 10.4, "surface_cell": {"a": 6.28, "b": 9.96, "gamma": 108.4}}}, "values": {"mean_surface_energy_J_per_m2": 0.81, "work_function_eV": [7.12, 5.18], "mean_tensile_surface_stress_averaged_over_directions_N_per_m": 0.8, "outer_atoms_move_out_from_slab_middle_A": [{"O": 0.05}, {"O": 0.19}], "moment_within_spheres_of_topmost_atoms_μB": [{"Cu": 0.62}, {"Cu": 0.03}], "their_moment_within_spheres_in_the_crystal_μB": [{"Cu": 0.35}, {"Cu": 0.23}]}, "ground_state": {"method": "r²SCAN", "program": "dft", "energy_above_hull_meV_per_atom": 144, "magnetic_order": "ferromagnetic", "kind_of_order_is_decided_in_this_method": false}, "notes_on_the_results": {"notes": ["Relaxing moves Cu atoms by up to 1.5 Å, so the values are of a face that has rearranged, and may no longer end as it was cut.", "Relaxed in a learned potential, the crystal itself gains a little by distorting, which may have lowered this surface energy by up to 0.05 J/m².", "Another cut of this face gives 0.71 J/m², as the mean of its two sides.", "The remaining notes are on the crystal's structure and ground state.", "The magnetic order is undecided, since the lowest states are too close to rank with confidence.", "The Cu ions lie on a symmetry axis and, by a rough count from the net moment, may have their d level partly filled, and no run started from a Jahn–Teller distortion that alternates from ion to ion. So r²SCAN could have missed a gap that needs such a distortion, or an order of the orbitals or charges."]}, "run_times": {"this_property": ["The learned potential PET-OMat, first guess at the structure, which DFT may not use (8 atoms): 11 s on 4 vCPUs (Intel Xeon).", "The learned potential PET-OMat, screening and relaxations of candidate slabs, 4 runs (at most 96 atoms): from 80 s (1 face) to 11 min (12 faces) on 16 vCPUs (AMD EPYC), summing to 19 min.", "r²SCAN relaxation in a fixed cell, 6 runs (spin-polarised, cell with vacuum): from 93 s (32 atoms, 42 k-points, 6 steps) to 3.5 min (56 atoms, 36 k-points, 6 steps) on 16 vCPUs (AMD EPYC), summing to 18 min.", "r²SCAN single point, 11 runs (spin-polarised): from 27 s (8 atoms, 2,916 k-points) to 5.4 min (56 atoms, 81 k-points, cell with vacuum) on 16 vCPUs, summing to 29 min.", "Together these used 18 vCPU-hours.", "These runs were for 6 cuts of its faces together."]}}